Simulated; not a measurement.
{"formula": "La2Pd6As", "space_group": "C2/m", "property": "optical response and colour of a metal", "method": {"name": "r²SCAN", "program": "dft", "known_error": "In our tests on 21 metals, its reflectance near 633 nm missed the measured one by 4 percentage points in the median, but by 19 to 28 in copper, TiN and AuAl₂, and in an earlier test by 38 in VN."}, "notes": ["The spectrum is that of independent particles, without local fields or spin–orbit coupling. The free electrons' damping isn't calculated, but taken as 0.1 eV. The transitions between bands are smeared by 0.1 eV, and their lifetimes, which would smooth peaks and dips, are left out.", "A reflectance is a flat surface's at normal incidence, and the colour is that of its mirror reflection in daylight. They and ε are means over polarisations. The film is free-standing and has that mean ε, and the sunlight is AM1.5G. The sphere is far smaller than the wavelength, and a value for a range is a mean over photon energy.", "r²SCAN misplaces the f levels of La, so the transitions from or to them are unreliable.", "The lowest plasmon is taken as the first energy at which ε₁ rises through zero with an ε₂ under 2, or under 5 if that zero is sharp. The strongest peak of energy loss can lie far higher. Over 8 eV ε₁ often grazes zero, so the plasmon can be many eV wide, and another zero could have counted. Its energy hasn't been tested against measurement."], "structure": {"cell": {"a": 9.937, "b": 5.708, "c": 6.223, "beta": 103.54}, "sites": [["La", "4i", 0.3648, 0, 0.1744], ["Pd", "4i", 0.1203, 0, 0.6889], ["Pd", "8j", 0.1395, 0.2551, 0.3148], ["As", "2a", 0, 0, 0]], "relaxed_in": "r²SCAN", "starting_structure": "a calculated one from the Alexandria database"}, "values": {"unscreened_plasma_energy_of_free_electrons_eV": 2.87, "least_unscreened_plasma_energy_over_polarisations_eV": 2.6, "polarisation_of_plasmon_and_onset": "in the direction in which the crystal conducts best", "lowest_plasmon_eV": 10.59, "interband_onset_eV": null, "reflectance_percent": {"450 nm": 45, "550 nm": 46, "633 nm": 49, "650 nm": 50}, "permittivity_at_633_nm": {"ε1": 1.9, "ε2": 16}, "interband_ε2": {"0.5 eV": 60, "0.75 eV": 32, "1 eV": 25, "1.25 eV": 23, "1.5 eV": 21, "2 eV": 16, "3 eV": 13, "5 eV": 9.8}, "colour_CIELAB": {"L*": 74, "a*": 1, "b*": 3, "C*": 3}, "sunlight_absorbed_by_an_opaque_piece_percent": 47, "daylight_through_a_10_nm_film_percent": 29, "width_of_hyperbolic_range_eV": 0.0, "absorption_of_a_small_sphere_in_water_um2_per_um3": {"400 to 700 nm": 16, "700 to 1350 nm": 5.7}, "mean_interband_ε2_from_800_to_2500_nm": 30}, "ground_state": {"method": "r²SCAN", "program": "dft", "energy_above_hull_meV_per_atom": 55, "magnetic_order": "none"}, "notes_on_the_results": {"notes": ["The free electrons' plasma energy is 2.87 eV (3.1 at 29° from c, 2.8 at 16° from a and 2.6 along b). The plasmon is given for light polarised in the direction in which the crystal conducts best. That polarisation's ε₁ first rises through zero at 2.18 eV, but with an ε₂ of 13 that is too damped to count as a plasmon. The lowest zero that is sharp, or has little loss, is the plasmon at 10.59 eV.", "For light polarised in the direction in which the crystal conducts best, the ε₂ of the transitions between bands is already over 1 at 0.3 eV, the lowest energy that is looked at, so no onset is given. A clear window, in which it stays under 1 just above the plasmon, is looked for only where the plasmon lies under 5 eV.", "At 633 nm, by axis, ε is −2.4 + 14i at 4° from c, 2.3 + 17i nearly perpendicular to the bc plane and 5.6 + 18i along b. Depending on the polarisation, the reflectance runs from 47 to 52%, a contrast of 4 points by the unrounded values.", "The absorption of a small sphere of it in water has no strong, clear peak between 0.5 and 5 eV, but rises to 51 μm² per μm³ by 5 eV. The sphere's plasmon needs ε₁ near −3.5 and a small ε₂.", "From 0.72 eV to 2.50 eV, ε₁ is negative for one polarisation and positive for another, and that is the widest of several such stretches. But to count as hyperbolic it has to be larger in size than ε₂ in both, and no such range is 0.05 eV wide. Within that stretch it comes nearest at 0.92 eV, where ε is −14 + 33i at 34° from c and 8.2 + 19i along b.", "The remaining notes are on the crystal's structure and ground state.", "Another structure of this formula, one built by analogy with a form of La₂Pd₆P, in space group R-3m, lies 28 meV per atom below the crystal."]}, "run_times": {"this_property": ["r²SCAN single point with independent-particle optics (9 atoms, 384 k-points, 178 bands, k·p interpolation between the k-points): 4.2 min on 4 vCPUs (AMD EPYC)."]}}